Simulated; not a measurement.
{"formula": "NaEuMo2O8", "space_group": "I-4", "property": "band gap", "method": {"name": "HSE06, without phonons or spin–orbit coupling", "program": "dft", "known_error": "We have no test on trivalent europium, whose empty 4f level may set the gap, and in our tests on three chalcogenides of divalent europium, whose gaps start from 4f levels, HSE06 was 1 to 1.5 eV narrower than the measured gap."}, "notes": ["HSE06 with spin–orbit coupling isn't set up here for magnets.", "Spin–orbit coupling, which is left out, splits a partly filled f shell, and may change this gap markedly.", "Coordinates of k are in the reciprocal axes of the conventional cell.", "The remaining notes are on the crystal's structure and ground state.", "r²SCAN puts Eu's filled 4f levels too high, which narrows the gap of a compound of divalent Eu or closes it, and its volume can be 5% too small. It also binds trivalent Eu too weakly, by about 0.6 eV for each Eu atom beyond its usual error, in our test against measurement.", "r²SCAN can choose the wrong magnetic order, or give one to a crystal that really has none."], "caution": "The crystal's structure or ground state is in some doubt; see the notes after the results.", "values": {"band_gap_eV": 3.05, "gap_type": "direct", "valence_top_at": "Γ", "conduction_bottom_at": "Γ", "least_direct_gap_eV": 3.05, "band_gap_with_spin_orbit_eV": null}, "structure": {"cell": {"a": 5.24, "c": 11.325}, "sites": [["Na", "2a", 0, 0, 0], ["Eu", "2c", 0, 0.5, 0.25], ["Mo", "2b", 0, 0, 0.5], ["Mo", "2d", 0, 0.5, 0.75], ["O", "8g", 0.1462, 0.2392, 0.4117], ["O", "8g", 0.1568, 0.7416, 0.8329]], "relaxed_in": "r²SCAN", "starting_structure": "a calculated one from the Materials Project"}, "ground_state": {"method": "r²SCAN", "program": "dft", "energy_above_hull_meV_per_atom": 0, "band_gap_eV": 0.56, "magnetic_order": "ferromagnetic", "kind_of_order_is_decided_in_this_method": false}, "notes_on_the_results": {"notes": ["Both edges belong to the majority spin.", "The conduction bands are as low at the zone-boundary point k = (0, 0, 1), to within 0.01 eV.", "The remaining notes are on the crystal's structure and ground state.", "Its Eu has a moment of about 6 μB, which marks it as trivalent, or nearly so. The real trivalent ion has no moment in its ground state, since its orbital moment, which is left out here, cancels its spin. r²SCAN also puts its one empty majority-spin 4f level at or just above the Fermi level, which closes any real gap or makes it far too narrow.", "The magnetic order is undecided, since the lowest states are too close to rank with confidence."]}, "run_times": {"this_property": ["HSE06 single point with band energies (12 atoms, 4×4×4 k-mesh, bands at 1 k-point, spin-polarised): 21 s on 16 vCPUs (AMD EPYC)."]}}